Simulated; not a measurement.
{"formula": "Ni4GeVO8", "space_group": "I-4m2", "property": "magnetic ground state among collinear orders", "method": {"name": "r²SCAN+U (U = 2.4 eV on Ni and 1 eV on V)", "program": "dft", "known_error": "On oxides and halides with a U in our tests, it told rightly whether a magnet has a net moment or is an antiferromagnet in 158 of 184, missed measured ordered moments by 0.3 μB on average, and gave an order to 10 of 11 that really have none. Its competing phases and elements may have used any of our builds. Put on one zero, their energies agreed within 0.13 meV per atom in nine of ten, but about one magnetic run in fifty ended in another state."}, "notes": ["The moments are spins alone, and a site's is that within a sphere whose radius is about 0.4 of its atom's shortest bond.", "A label such as O2 counts that element's sites, in the structure's order.", "In our tests on oxides, the gap in r²SCAN with a U missed measured ones by 0.5 eV on average, and was about as often too wide as too narrow.", "With a U, an order of the d orbitals can distort a crystal far more than it really does."], "caution": "Some of these results are doubtful; see the notes after them.", "structure": {"cell": {"a": 5.819, "c": 8.326}, "sites": [["Ni", "8i", 0.249, 0, 0.3756], ["Ge", "2a", 0, 0, 0], ["V", "2c", 0, 0.5, 0.25], ["O", "8i", 0.2482, 0, 0.1257], ["O", "8i", 0.2491, 0, 0.6223]], "relaxed_in": "r²SCAN+U (U = 2.4 eV on Ni and 1 eV on V)", "starting_structure": "a guess, made by putting other elements into another crystal's structure, and relaxing or resizing it with learned potentials"}, "values": {"magnetic_order": "antiferromagnetic", "kind_of_order_is_decided_in_this_method": false, "net_moment_μB_per_formula_unit": 0.0, "site_moments_μB": {"Ni": [1.68, -1.68], "V": [0.73, -0.73], "O2": [0.05, -0.05], "O1": [0.1, -0.1]}, "list_of_orders": [{"order": "spins opposed in none of the Ni–Ni pairs at 2.89 Å, 2/3 at 2.92 Å, none at 2.94 Å, all of the Ni–V pairs at 3.41 Å and none at 3.45 Å", "energy_meV_per_magnetic_atom": -26}, {"order": "the ground state's order (spins opposed in all of the Ni–Ni pairs at 2.89 Å, 1/3 at 2.92 Å, none at 2.94 Å, half of the Ni–V pairs at 3.41 Å and all at 3.45 Å)", "energy_meV_per_magnetic_atom": -20}, {"order": "Ni opposed to V (spins opposed in none of the Ni–Ni pairs at 2.89 Å, none at 2.92 Å, none at 2.94 Å, all of the Ni–V pairs at 3.41 Å and all at 3.45 Å)", "energy_meV_per_magnetic_atom": -18.3}, {"order": "parallel spins (0.9 μB on V)", "energy_meV_per_magnetic_atom": 0}]}, "ground_state": {"method": "r²SCAN+U", "program": "dft", "energy_above_hull_meV_per_atom": 8}, "notes_on_the_results": {"notes": ["By their coarse meshes of k-points, the list's energies can be several meV off.", "The crystal's structure is within 0.1 Å of space group F-43m.", "The crystal's relaxation began in space group F-43m with 14 atoms in the primitive cell, and didn't keep that symmetry.", "The magnetic order is undecided, since the states that were compared may fill their orbitals differently. The values are for the one that ends lowest. Spins are parallel out to 2.90 Å, and opposed in 2/3 of the Ni–Ni pairs at 2.92 Å and in none at 2.94 Å. The spins form alternating (001) layers, 1.1 to 2.1 Å apart. In the usual cubic axes of the undistorted crystal, they are (100) layers.", "This is the lowest state found from 13 collinear starts. The list's distances and energies, per Ni or V atom, are from rougher runs with fewer k-points, on the structure relaxed from parallel spins. With the two compared states relaxed and with the full k-points, this state lies 27 meV per Ni or V atom below parallel spins. The list leaves out further states, from −16.8 up.", "This order drops a symmetry axis through the V ions, whose partly filled d level can then take a filling of its orbitals that parallel spins may have missed. So its difference from parallel spins may not be a coupling of the spins, and the order is in doubt.", "The electrons with a U may settle in several states, and this is the lowest that a search found in this cell. The orbitals with a U have less symmetry than the starting structure, and the atoms were free to follow. A run that starts from free atoms' orbitals, with high parallel spins, ends instead in a metal. That lies 8 meV per atom above the lowest state that a search of the orbitals finds, with both on a starting guess that a learned potential had relaxed and DFT hadn't."]}}